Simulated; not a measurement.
{"formula": "YCoNi", "space_group": "P-6m2", "property": "electric field gradients and quadrupole couplings", "method": {"name": "r²SCAN", "program": "our DFT code", "known_error": "In our tests on 74 crystals, none a known magnet or with a U, 83 quadrupole couplings lay typically 10% from the measured ones, but small ones can be far off, and in four salts with nearly degenerate d orbitals Fe's Mössbauer splittings were mostly 1.6 to 3 times too large."}, "notes": ["The gradients are for atoms at rest. Vzz is the tensor's principal value of largest size. A coupling is the size of eQVzz/h, for the isotope's tabulated quadrupole moment Q (Stone, IAEA, INDC(NDS)-0833, 2021).", "The gradient at Ni is less sure than the known error says. In our repeats of gradients over 0.3 × 10²¹ V/m² that passed our other checks, our DFT code's and VASP's sizes differed by over a quarter at 17 of 48 sites of Ni and 12 of 44 of Ir, against 4% of all others.", "The gradients are those of the magnetic state, whose order, uneven filling of the orbitals or slight distortion can give a site a gradient or an asymmetry that the structure's symmetry forbids. Where it makes a site's atoms differ, the largest is given. An NQR line leaves out the hyperfine field of that order, which would split it.", "The remaining notes are on the crystal's structure and ground state.", "r²SCAN puts the magnetic metals Cr, Fe and Co too low in energy beside many of their compounds, so one that has been made can seem unstable, most of all where that element is among its competing phases.", "A non-collinear magnetic order, of which none was calculated, may be lower.", "r²SCAN can give a metal moments that are too large, or that the real one lacks, and can choose the wrong order."], "caution": "Some of these results are doubtful; see the notes after them.", "structure": {"cell": {"a": 3.95, "c": 3.814}, "sites": [["Y", "1a", 0, 0, 0], ["Co", "1d", "1/3", "2/3", 0.5], ["Ni", "1f", "2/3", "1/3", 0.5]], "relaxed_in": "r²SCAN", "starting_structure": "a calculated one from the Alexandria database"}, "values": {"sites": {"Y": {"Vzz_1e21_V_per_m2": -5.03, "asymmetry": 0.3}, "Co": {"Vzz_1e21_V_per_m2": 0.72, "asymmetry": 0.12, "Vzz_axis": "at right angles to c", "isotope": "59Co", "quadrupole_coupling_size_MHz": 7.3, "highest_NQR_line_MHz": 1.56}, "Ni": {"Vzz_1e21_V_per_m2": -4.62, "asymmetry": 0.27, "isotope": "61Ni", "quadrupole_coupling_size_MHz": 18.1, "highest_NQR_line_MHz": 9.16}}}, "ground_state": {"method": "r²SCAN", "program": "our DFT code", "energy_above_hull_meV_per_atom": 121, "magnetic_order": "antiferromagnetic"}, "notes_on_the_results": {"notes": ["By Löwdin's projections, Co's d orbitals hold 7.88 electrons, and dxy + dx²−y² − (dxz + dyz)/2 − dz² is +0.10, with z along the axis of Vzz. These counts move charge from anions to cations, so they compare only between sites with like neighbours, and to about 0.03 electron. A positive imbalance makes Vzz more positive, but uneven p orbitals, which aren't counted, often outweigh it.", "At Y and Ni, a coarser mesh of k-points may change the gradient by up to a quarter, or by 0.04 × 10²¹ V/m² where it is small.", "The remaining notes are on the crystal's structure and ground state.", "Another structure of this formula, one from the Materials Project in space group Imma, lies 61 meV per atom below the crystal.", "In its magnetic order, a distortion strains the crystal by up to 0.4% and shifts atoms by up to 0.01 Å, which is averaged out in the structure that is given."]}, "run_times": {"this_property": ["Our DFT code, r²SCAN single point with electric field gradients, 2 runs (6 atoms, spin-polarised): 47 s (1,820 k-points) and 2.0 min (3,840 k-points) on 16 vCPUs.", "Our DFT code, r²SCAN single point (6 atoms, 810 k-points, spin-polarised): 1.8 min on 4 vCPUs (Intel Xeon).", "Together these used 52 vCPU-minutes."]}}